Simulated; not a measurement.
{"formula": "InAlAs2", "space_group": "R3m", "property": "lattice thermal conductivity", "of": {"temperature_K": 600}, "method": {"name": "the phonons' Boltzmann equation with three-phonon, four-phonon and isotope scattering, and wave-like tunnelling between branches, on forces from r²SCAN+rVV10", "program": "The DFT code, phono3py 4.13 and FourPhonon 1.3, with our own scripts for the force constants", "known_error": "In our test of r²SCAN near 300 K on 44 crystals that are bonded in three dimensions, it lay typically 13% above single crystals' measured values and 50% above polycrystals', and one in ten was off by a factor of 2."}, "notes": ["In and Al are ordered here on sites with like surroundings, over which a real sample may mix them at random. The conductivity is the ordered model's. Scattering by disorder is left out, so the disordered alloy's may be several times lower, above all where it mixes unlike masses.", "The conductivity is a mean over directions, for the perfect lattice as it is at 0 K, whether or not that survives to this temperature.", "The force constants were fitted to the forces in 150 randomly displaced supercells, with Born charges found by perturbation theory with r²SCAN.", "The strongest bonds set the cubic forces' share, which says little of a loosely held atom.", "The carriers' medians are weighted by the heat that each mode carries, and that of the free path needn't be the product of the other two. These medians follow whichever modes still carry the heat, so more scattering can raise them.", "Branches are counted from the lowest at each wavevector.", "The phonons' mesh has 3,249 wavevectors, and a listed mode's share of the heat is that of all its equivalent wavevectors together. The modes nearest Γ also stand for the longer waves that the mesh misses, so their shares, and those of the lowest frequencies, depend on the mesh. The four-phonon rates are sampled at random, so the lifetime and share of a mode that is scattered mostly that way can be far off.", "Tunnelling between branches is in the conductivity, and is left out of the shares of the heat and of the medians.", "The grains' walls are taken to scatter every phonon. The values by axis within one grain have the bulk crystal's tunnelling.", "An element's sites are numbered in the order in which the structure lists them.", "Wavevectors q are in the reciprocal axes of the conventional cell."], "caution": "The crystal's structure or ground state is in some doubt; see the notes after the results.", "structure": {"cell": {"a": 4.149, "c": 20.368}, "sites": [["In", "3a", 0, 0, 0], ["Al", "3a", 0, 0, 0.4989], ["As", "3a", 0, 0, 0.1293], ["As", "3a", 0, 0, 0.6186]], "relaxed_in": "r²SCAN+rVV10", "starting_structure": "a guess, made by putting other elements into another crystal's structure, and relaxing or resizing it with learned potentials"}, "values": {"conductivity_W_per_m_K": 11, "conductivity_by_axis_W_per_m_K": {"a": 12, "b": 12, "c": 8.6}, "isotopically_pure_conductivity_W_per_m_K": 11, "conductivity_in_100_nm_grains_W_per_m_K": 5.9, "conductivity_by_axis_within_one_100_nm_grain_W_per_m_K": {"a": 6.7, "b": 6.7, "c": 4.3}, "frequency_below_which_heat_is_carried_in_100_nm_grains_cm-1": {"50%": 71, "90%": 143}, "percent_of_heat_by_the_lowest_three_branches_in_100_nm_grains": 58, "lattice_thermal_diffusivity_mm2_per_s": 6.6, "isochoric_heat_capacity_MJ_per_m3_K": 1.6, "heat_carriers": {"median_free_path_nm": 65, "median_speed_km_per_s": 2.3, "median_lifetime_ps": 29, "percent_of_heat_capacity_that_carries_half_the_heat": 1.8}, "frequency_below_which_heat_is_carried_cm-1": {"50%": 51, "90%": 117}, "percent_of_heat_by_frequency_cm-1": {"0 to 20": 10, "20 to 40": 29, "40 to 60": 21, "60 to 80": 13, "80 to 100": 11, "100 to 120": 7, "120 to 140": 3, "140 to 160": 2, "over 160": 4}, "percent_of_heat_by_branch": {"1": 23, "2": 25, "3": 25, "4": 12, "5": 11, "6": 2, "7 to 12": 2}, "modes_that_carry_the_most_heat": [{"branch": 3, "at": "q = (1/19, 0, 0)", "equivalent_wavevectors": 6, "frequency_cm-1": 24, "speed_km_per_s": 4.9, "lifetime_ps": 150, "percent_of_heat": 4.4}, {"branch": 2, "at": "q = (1/19, 0, 0)", "equivalent_wavevectors": 6, "frequency_cm-1": 13, "speed_km_per_s": 2.7, "lifetime_ps": 350, "percent_of_heat": 3.2}, {"branch": 1, "at": "q = (1/19, 0, 0)", "equivalent_wavevectors": 6, "frequency_cm-1": 12, "speed_km_per_s": 2.6, "lifetime_ps": 220, "percent_of_heat": 1.9}, {"branch": 3, "at": "q = (0, 1/19, 1/3)", "equivalent_wavevectors": 6, "frequency_cm-1": 36, "speed_km_per_s": 4.6, "lifetime_ps": 75, "percent_of_heat": 1.9}, {"branch": 3, "at": "q = (1/19, 0, 1/3)", "equivalent_wavevectors": 6, "frequency_cm-1": 34, "speed_km_per_s": 4.6, "lifetime_ps": 74, "percent_of_heat": 1.8}, {"branch": 1, "at": "q = (0, 1/19, 1/3)", "equivalent_wavevectors": 6, "frequency_cm-1": 16, "speed_km_per_s": 2.1, "lifetime_ps": 320, "percent_of_heat": 1.7}, {"branch": 1, "at": "q = (1/19, 0, 1/3)", "equivalent_wavevectors": 6, "frequency_cm-1": 20, "speed_km_per_s": 2.8, "lifetime_ps": 180, "percent_of_heat": 1.6}, {"branch": 3, "at": "q = (1/19, 1/19, 1/3)", "equivalent_wavevectors": 12, "frequency_cm-1": 47, "speed_km_per_s": 4.1, "lifetime_ps": 43, "percent_of_heat": 1.4}], "heat_capacity_weighted_anharmonic_linewidth_percent_of_frequency": 1.3, "cubic_forces_at_classical_thermal_displacements_percent_of_harmonic": 24, "four_phonon_percent_of_heat_carrying_phonons_scattering": 23, "tunnelling_percent_of_conductivity": 1}, "ground_state": {"method": "r²SCAN+rVV10", "program": "dft", "energy_above_hull_meV_per_atom": 25, "magnetic_order": "none"}, "notes_on_the_results": {"notes": ["The conductivity would be 34% higher without four-phonon scattering, and 2% lower in the relaxation-time approximation.", "Our own correction for the longest sound waves, which phono3py's mesh samples poorly, gives 9% of the conductivity.", "By the fitted force constants, the lowest optical mode at Γ is 57 cm⁻¹, moving the atoms mostly perpendicular to c, with 60% of its kinetic energy on As (48% on As1 and 11% on As2), 24% on In and 16% on Al; and the lowest mode of the waves that double the cell, at q = (0, 0, 3/2), is 39 cm⁻¹, moving the atoms mostly perpendicular to c, with 62% of its kinetic energy on In and 38% on As (36% on As2). Under 40 cm⁻¹ the fit can be off by tens of cm⁻¹, and can hide a weak instability.", "A separate calculation of its harmonic spectrum, by frozen waves, found no imaginary mode at its own wavevectors.", "The remaining notes are on the crystal's structure and ground state.", "The crystal lies 25 meV per atom above another structure of this formula, one from Alexandria in space group I-42d.", "At its size, the gap in r²SCAN+rVV10 is typically 20 to 40% too narrow, by our tests, and can be under half the real one."]}, "run_times": {"this_property": ["Drawing of randomly displaced supercells: 1 s on 4 vCPUs (AMD EPYC).", "r²SCAN+rVV10 single point, 62 runs: from 7 s (24 atoms, 18 k-points) to 21 s (32 atoms, 24 k-points) on 16 vCPUs (AMD EPYC), summing to 12 min.", "r²SCAN+rVV10 single point, 92 runs: from 8 s (16 atoms, 2×2×2 k-mesh) to 26 s (28 atoms, 2×2×2 k-mesh) on 4 vCPUs (AMD EPYC), summing to 29 min.", "r²SCAN DFPT permittivity and Born charges with their ground state (4 atoms, 256 k-points, 1,372-point k-mesh for the density and further k-points of its own for the field's response): 79 s on 4 vCPUs (AMD EPYC).", "phono3py and FourPhonon, phonon Boltzmann transport with three-phonon scattering and randomly sampled four-phonon processes, after a fit of force constants to given forces (4 atoms, 3,249 three-phonon q-points): 2.0 min on 16 vCPUs (AMD EPYC).", "Together these used 5.8 vCPU-hours."]}}